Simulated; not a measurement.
{"formula": "Ag2MoO4", "space_group": "Cm", "property": "relaxed structure and formation energy", "method": {"name": "r²SCAN", "program": "dft", "known_error": "On oxides and halides in our tests, it missed measured formation enthalpies by 0.07 eV per atom and volumes by 1% on average. Its competing phases and elements may have used any of our builds. Put on one zero, their energies agreed within 0.13 meV per atom in nine of ten, but about one magnetic run in fifty ended in another state."}, "notes": ["The hull is built from a list of measured and predicted phases of these elements, in the same method. Most of those were relaxed by a learned potential and then loosely by DFT, which in a few left the potential's cell as it was.", "In our tests the cohesive energies of 22 transition metals missed by 0.4 eV per atom on average, and a compound carries its elements' errors in proportion.", "A label such as O1 counts that element's sites, in the structure's order.", "The formation energy is relative to fcc Ag, bcc Mo and O₂ molecules.", "r²SCAN puts Cu's and Ag's filled d levels too high, so such a compound's gap is typically 0.8 to 1.5 eV too narrow, and can close."], "structure": {"cell": {"a": 5.612, "b": 9.309, "c": 3.966, "beta": 105.6}, "sites": [["Ag", "4b", 0, 0.1857, 0], ["Mo", "2a", 0.4608, 0, 0.4516], ["O", "2a", 0.1295, 0, 0.3884], ["O", "2a", 0.4673, 0, 0.0074], ["O", "4b", 0.1163, 0.3314, 0.5834]], "relaxed_in": "r²SCAN", "before_relaxation": {"source": "a calculated one from the Alexandria database", "space_group": "Cm", "cell": {"a": 6.269, "b": 9.672, "c": 4.039, "beta": 112.63}, "sites": [["Ag", "4b", 0, 0.1902, 0], ["Mo", "2a", 0.4435, 0, 0.4731], ["O", "2a", 0.1277, 0, 0.3519], ["O", "2a", 0.4488, 0, 0.0313], ["O", "4b", 0.0955, 0.3355, 0.6331]]}}, "values": {"formation_energy_eV_per_atom": -1.261, "energy_above_hull_meV_per_atom": 52, "cohesive_energy_eV_per_atom": 4.51, "band_gap_eV": 1.97, "gap_is_direct": false, "least_direct_gap_eV": 2.31, "density_g_per_cm3": 6.25, "volume_Å3_per_atom": 14.25, "magnetic_order": "none", "dimensions_of_bonding": 3, "is_polar": true, "nearest_neighbours_Å": {"Mo–O": 1.77, "Ag–O": 2.3}, "neighbours": {"Ag": "5 O (4 at 2.30 to 2.61 and 1 at 2.93 Å) and 2 Ag at 3.05 Å [2 more O at 3.13 to 3.22 Å]", "Mo": "5 O (4 at 1.77 to 1.81 and 1 at 2.19 Å) [MoO₅ trigonal bipyramid]", "O1": "1 Mo at 1.81 Å and 2 Ag at 2.30 Å", "O2": "2 Mo at 1.77 and 2.19 Å (178° apart) and 2 Ag at 2.93 Å", "O3": "1 Mo at 1.80 Å and 3 Ag (1 at 2.34, 1 at 2.36 and 1 at 2.61 Å)"}, "shortest_distances_of_other_pairs_Å": {"Ag–Mo": 3.22, "Mo–Mo": 3.97}, "lowest_mixture_of_other_formulas": [{"formula": "Ag2Mo2O7", "space_group": "P2_1/c", "share_of_atoms": 0.786, "formation_energy_eV_per_atom": -1.599, "structure_is_from": "the Materials Project"}, {"formula": "Ag2O", "space_group": "Pn-3m", "share_of_atoms": 0.214, "formation_energy_eV_per_atom": -0.148, "structure_is_from": "the Materials Project"}], "energy_above_that_mixture_meV_per_atom": 27}, "measured": ["Measured on Ag2MoO4 (Fd-3m): density 6.18 g/cm³.", "Measured on Ag2MoO4 (Fd-3m): formation enthalpy -200.4 kcal/mol, or -1.241 eV/atom.", "Measured on Ag2MoO4 (Fd-3m): formation enthalpy -840.6 kJ/mol (298.15 K).", "Measured on Ag2MoO4 (Fd-3m): optical gap 3.38 eV (the highest of five samples, the lowest being 3.30 eV, at an unstated temperature, by diffuse reflectance, on a powder).", "Measured on Ag2MoO4 (Fd-3m): volume 14.45 Å³/atom (298 K, diffraction)."], "notes_on_the_results": {"notes": ["DFT reaches this structure both by itself and after a learned potential has taken the relaxation's first steps. No distortion of lower symmetry was looked for, except any that an order of spins or orbitals brings, so the crystal may be unstable against one.", "Through its 5 O, Ag shares edges with 2 Mo, and corners with 8 Ag (Ag–O–Ag 81 to 172°) and 2 Mo. Through its 5 O, Mo shares edges with 4 Ag, and corners with 4 Ag and 2 Mo (Mo–O–Mo 178°).", "The crystal lies 52 meV per atom above another structure of this formula, a measured one (COD 7222296) in space group Fd-3m. That structure has a formation energy of −1.314 eV per atom and 14.3 Å³ per atom, and is listed with 14 atoms in its primitive cell. On its own mesh of k-points, that structure's gap is 2.4 eV in r²SCAN.", "No moments survive from a start with parallel spins.", "The band gap is indirect, from a point near k = (0.77, 0, −0.35) to Γ. The least direct gap lies at Γ. Here k is in the reciprocal axes of the conventional cell."]}, "run_times": {"relaxation_and_ground_state": ["The learned potential PET-MAD, first guess at the structure, which DFT may not use (7 atoms): 14 s on 4 vCPUs (AMD EPYC).", "r²SCAN single point, 3 runs (7 atoms): from 12 s (96 k-points, spin-polarised) to 16 s (384 k-points) on 4 vCPUs (AMD EPYC), summing to 40 s.", "r²SCAN relaxation, 3 runs (7 atoms): from 9 s (80 k-points, 2 steps) to 15 s (60 k-points, 8 steps) on 4 vCPUs (AMD EPYC), summing to 37 s.", "r²SCAN single point with band energies, 3 runs (7 atoms, 96 k-points): from 8 s (bands at 15 k-points) to 19 s (bands at 189 k-points) on 4 vCPUs (AMD EPYC), summing to 35 s.", "Together these used 8.4 vCPU-minutes."]}}